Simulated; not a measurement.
{"material": "amorphous Hf₂P₂O₉ on 4H-SiC", "family": "amorphous insulators on GaN and silicon carbide", "design": {"channel": "4H-SiC", "host": "P", "guest": "Hf", "share": 0.5, "nitrogen": 0}, "what": "band alignment of amorphous Hf₂P₂O₉ on 4H-SiC(0001)", "method": "The line-up is the mean of 10 stacks in r²SCAN, and the insulator's edges are the median of 6 vibrating cells in dielectric-dependent PBE0. All were quenched with the learned potential PET-MAD. The channel's edges are HSE06's, with spin–orbit coupling. The code is our DFT code, but for the channel's lattice and spin–orbit shift and the permittivity, which are VASP's. The interfaces are abrupt, with no interlayer. A stack has a gap if r²SCAN gives it over 0.3 eV at its one k-point. The others are averaged in, and the barriers are unsound if they are the majority. The optical permittivity is from r²SCAN in VASP.", "check_against_measurements": {"summary": "Barriers for holes were compared with 18 photoemission values from three groups, mostly of simple oxides on GaN. A change of insulator within one group's values was 0.63 eV off, against 1.03 eV for predicting no change, but among the metal oxides alone it was hardly better than predicting no change. Barriers for electrons failed the same check (1.6 eV off, no better than no change), and oxynitrides, the interface's own dipole and the other properties are unchecked.", "properties": {"barrier for holes": {"bar": "missed, with an error in a change of 0.63 eV, where 0.5 was allowed and predicting no change gives 1.03", "least_change_taken_as_resolved": "0.65 eV"}}, "failed": {"barrier for electrons": "an error in a change of 1.63 eV, against a bar of 0.50 and 1.60 for predicting no change"}}, "known_limit": "Against 12 measured cases on GaN and SiC, ten of this method's conduction edges were within about 0.8 eV, as often high as low. MgO's was about 3 eV too low, and that of an oxide of Al and Ti 1.5 eV too high. So a change in the barrier for electrons between insulators was no better than predicting none.", "caveats": ["By our own rule, a cell is partly crystallised if its cations' strongest Bragg peak is over half a perfect crystal's. Glassy ones have 0.15 to 0.4 of it, and some lie between.", "The hybrid's gaps of these glasses can miss those of real films by about 2 eV either way. Silica's is 9.9 eV against a measured 8.9 (Afanas'ev and Stesmans, 2000), and MgO's barriers on GaN are 2.3 eV for holes and 0.1 for electrons, against a measured 1.2 and 2.8 (Supardan and colleagues, 2019)."], "against_photoemission": "This very pair wasn't compared. In the check's Al₂Hf₂O₇ on 4H-SiC, the insulator's conduction edge over the channel's valence edge is 0.24 eV below one group's measured value, and the barrier for holes is 1.01 eV above one group's measured value. In the check's HfO₂ on 4H-SiC, the insulator's conduction edge over the channel's valence edge is 0.23 eV above one group's measured value, and the barrier for holes is 0.57 eV above one group's measured value. This design may miss by another amount.", "percent_of_stacks_with_a_gap": 80.0, "channel_gap_ev": 3.137, "values": {"electron_barrier_ev": 2.711, "hole_barrier_ev": 2.47, "insulator_gap_ev": 8.318, "density_g_cm3": 4.495, "optical_permittivity": 2.609}, "standard_errors_of_sampling": {"electron_barrier_ev": 0.273, "hole_barrier_ev": 0.278, "insulator_gap_ev": 0.114, "density_g_cm3": 0.117, "optical_permittivity": 0.049}, "partly_crystallised_but_counted_with_the_rest": {"stacks": "0 of 10", "cells_of_the_glass": "0 of 6"}, "definitions": "The barrier for holes is the channel's valence edge less the insulator's, and that for electrons is the insulator's conduction edge less the channel's. By our own rule, the glass's valence edge passes over one filled level for every 20 anions, which in oxides usually puts it 0.2 to 0.7 eV under the highest, and with nitrogen can put it further. Its conduction edge passes over up to as many empty levels that are spread over fewer than ten atoms.", "run_times": ["r²SCAN and HSE06 on the channel's crystal in our DFT code (8 atoms): 8 s on 16 vCPUs (Intel Xeon).", "melt, quench and vibrations of the glass with PET-MAD, 6 runs (104 atoms): 1,494 to 1,848 s each on 4 vCPUs (AMD EPYC).", "r²SCAN relaxation of the glass in our DFT code, 6 runs (104 atoms): 165 to 645 s each on 16 vCPUs (AMD EPYC, Intel Xeon).", "levels of the glass in our DFT code, once with HSE06 and twice with dielectric-dependent PBE0, 6 runs (104 atoms): 415 to 674 s each on 16 vCPUs (AMD EPYC, Intel Xeon).", "melt and quench of the insulator on the channel with PET-MAD, 10 runs (284 atoms): 858 to 2,863 s each on 16 vCPUs (AMD EPYC, Intel Xeon).", "r²SCAN relaxation of the stack in our DFT code, 10 runs (380 atoms): 265 to 734 s each on 16 vCPUs (AMD EPYC, Intel Xeon)."]}